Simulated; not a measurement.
{"series": "The Hf vacancy on HfSi2 (C49)", "what_changes": "the face", "about": "These values are gathered from the members' own records, and the series may have further members that aren't given here. A pair of members is compared in the methods that have both. The methods disagree on it if two put it in opposite orders, each by more than any stated margin, and it's otherwise too close to tell if one is within that margin. Signs are counted likewise. A percentage is null where the mean size is within the margin. Agreement between methods doesn't show that they're right.", "quantities": [{"quantity": "its migration barrier in the easiest direction, in eV", "methods_and_checks": ["Plane-wave DFT, on the structures of each member's meta-GGA, which began from a learned potential's search. PBEsol and RPBE are single points. A migration barrier is the highest saddle of the lowest route found on which the defect advances without end, over the lowest form that has the same atoms, which needn't lie on that route. The faces are bare and relaxed, and are ideal cuts unless a note says otherwise. A plane's energy here is the mean of an ideal cut's two sides, so a single face of another plane can be lower. This method missed its lab check. The main method differed from 11 measured barriers of a metal's own adatom, on faces of Al, Cu, Ir, Rh and W, by 22% on average (9 too high), and gave no value for 1 more. Our limit for passing is 20%. Vacancies, formation energies and compounds' faces are unchecked."], "members": [{"member": "(001)", "note": "Its cell has 144 sites. In r²SCAN the Hf vacancy on (001) rests at 0 K as Si vacancy and Si on Hf's site, which is 0.20 eV lower, and its barrier counts from there. From the route's own lowest form its barrier is 2.18 eV in r²SCAN. The potential's search left paths untried or unsettled that might be lower. In r²SCAN the Si adatom on (001) forms for under 0.15 eV, so in equilibrium this face wouldn't stay as it was cut.", "r²SCAN": 2.34, "PBEsol": 2.13, "RPBE": 2.04}, {"member": "(021)", "note": "Its cell has 126 sites. In r²SCAN the Hf vacancy on (021) rests at 0 K as Si vacancy, Hf vacancy and Si adatom, which is 0.42 eV lower, and its barrier counts from there. From the route's own lowest form its barrier is 2.31 eV in r²SCAN. The potential's search left paths untried or unsettled that might be lower. On the potential it also had a lower form that was too wide, deep or tangled to be followed. We chose this cut among ideal ones. In r²SCAN the Si adatom on (021) forms for under 0.15 eV, so in equilibrium this face wouldn't stay as it was cut.", "r²SCAN": 2.97, "PBEsol": 2.99, "RPBE": 2.74}], "agreement": {"margin": 0.05, "all methods": {"on_each_member's_sign": {"agree": 2, "disagree": 0}, "on_each_pair's_order": {"agree": 1, "disagree": 0}}, "PBEsol against r²SCAN": {"on_each_member's_sign": {"agree": 2, "disagree": 0}, "on_each_pair's_order": {"agree": 1, "disagree": 0}, "mean_difference": -0.095, "mean_absolute_difference_as_percent_of_the_mean_size": 4.3, "mean_absolute_difference_in_changes_between_members_as_percent_of_their_mean_size": 36.5}, "RPBE against r²SCAN": {"on_each_member's_sign": {"agree": 2, "disagree": 0}, "on_each_pair's_order": {"agree": 1, "disagree": 0}, "mean_difference": -0.265, "mean_absolute_difference_as_percent_of_the_mean_size": 10.0, "mean_absolute_difference_in_changes_between_members_as_percent_of_their_mean_size": 11.1}}}, {"quantity": "its activation energy in the easiest direction, with its effective formation from the bulk at the exact composition, in eV", "methods_and_checks": ["Plane-wave DFT, on the structures of each member's meta-GGA, which began from a learned potential's search. PBEsol and RPBE are single points. A migration barrier is the highest saddle of the lowest route found on which the defect advances without end, over the lowest form that has the same atoms, which needn't lie on that route. The faces are bare and relaxed, and are ideal cuts unless a note says otherwise. A plane's energy here is the mean of an ideal cut's two sides, so a single face of another plane can be lower. This method missed its lab check. The main method differed from 11 measured barriers of a metal's own adatom, on faces of Al, Cu, Ir, Rh and W, by 22% on average (9 too high), and gave no value for 1 more. Our limit for passing is 20%. Vacancies, formation energies and compounds' faces are unchecked."], "members": [{"member": "(001)", "note": "Its cell has 144 sites. In r²SCAN the Hf vacancy on (001) rests at 0 K as Si vacancy and Si on Hf's site, which is 0.20 eV lower, and its barrier counts from there. From the route's own lowest form its barrier is 2.18 eV in r²SCAN. The potential's search left paths untried or unsettled that might be lower. In r²SCAN the Si adatom on (001) forms for under 0.15 eV, so in equilibrium this face wouldn't stay as it was cut.", "r²SCAN": 2.75, "PBEsol": 2.96, "RPBE": 2.55}, {"member": "(021)", "note": "Its cell has 126 sites. In r²SCAN the Hf vacancy on (021) rests at 0 K as Si vacancy, Hf vacancy and Si adatom, which is 0.42 eV lower, and its barrier counts from there. From the route's own lowest form its barrier is 2.31 eV in r²SCAN. The potential's search left paths untried or unsettled that might be lower. On the potential it also had a lower form that was too wide, deep or tangled to be followed. We chose this cut among ideal ones. In r²SCAN the Si adatom on (021) forms for under 0.15 eV, so in equilibrium this face wouldn't stay as it was cut.", "r²SCAN": 3.96, "PBEsol": 4.06, "RPBE": 3.69}], "agreement": {"margin": 0.05, "all methods": {"on_each_member's_sign": {"agree": 2, "disagree": 0}, "on_each_pair's_order": {"agree": 1, "disagree": 0}}, "PBEsol against r²SCAN": {"on_each_member's_sign": {"agree": 2, "disagree": 0}, "on_each_pair's_order": {"agree": 1, "disagree": 0}, "mean_difference": 0.155, "mean_absolute_difference_as_percent_of_the_mean_size": 4.6, "mean_absolute_difference_in_changes_between_members_as_percent_of_their_mean_size": 9.1}, "RPBE against r²SCAN": {"on_each_member's_sign": {"agree": 2, "disagree": 0}, "on_each_pair's_order": {"agree": 1, "disagree": 0}, "mean_difference": -0.235, "mean_absolute_difference_as_percent_of_the_mean_size": 7.0, "mean_absolute_difference_in_changes_between_members_as_percent_of_their_mean_size": 5.8}}}]}